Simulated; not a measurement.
{"formula": "Ni2IrZn8", "space_group": "Cmmm", "property": "electric field gradients and quadrupole couplings", "method": {"name": "r²SCAN", "program": "our DFT code", "known_error": "These runs use's own PAW data, which differ from the ground state's."}, "notes": ["The gradients are for atoms at rest. Vzz is the tensor's principal value of largest size. A coupling is the size of eQVzz/h, for the isotope's tabulated quadrupole moment Q (Stone, IAEA, INDC(NDS)-0833, 2021). A site's number counts its element's sites in the structure's order.", "Spin–orbit coupling is left out, which can move the gradients at and beside Ir. In our tests it moved some heavy elements' by next to nothing, and Bi's in Bi₂Se₃ by over half."], "caution": "Some of these results are doubtful; see the notes after them.", "structure": {"cell": {"a": 7.619, "b": 9.808, "c": 4.021}, "sites": [["Ni", "4i", 0, 0.1212, 0], ["Ir", "2c", 0.5, 0, 0.5], ["Zn", "4h", 0.1633, 0, 0.5], ["Zn", "4j", 0, 0.2447, 0.5], ["Zn", "8p", 0.1706, 0.3656, 0]], "relaxed_in": "r²SCAN", "starting_structure": "a calculated one from the Alexandria database"}, "values": {"sites": {"Ni": {"Vzz_1e21_V_per_m2": -1.02, "asymmetry": 0.86, "isotope": "61Ni", "quadrupole_coupling_size_MHz": 4.01, "highest_NQR_line_MHz": 2.24}, "Ir": {"Vzz_1e21_V_per_m2": 16.3, "asymmetry": 0.85, "Vzz_axis": "along c", "isotope": "191Ir", "quadrupole_coupling_size_MHz": 321, "highest_NQR_line_MHz": 179}, "Zn1": {"Vzz_1e21_V_per_m2": -5.92, "asymmetry": 0.81, "isotope": "67Zn", "quadrupole_coupling_size_MHz": 17.5, "highest_NQR_line_MHz": 4.77}, "Zn2": {"Vzz_1e21_V_per_m2": 9.62, "asymmetry": 0.32, "isotope": "67Zn", "quadrupole_coupling_size_MHz": 28.4, "highest_NQR_line_MHz": 8.35}, "Zn3": {"Vzz_1e21_V_per_m2": -1.98, "asymmetry": 0.64, "isotope": "67Zn", "quadrupole_coupling_size_MHz": 5.84, "highest_NQR_line_MHz": 1.64}}}, "ground_state": {"method": "r²SCAN", "program": "our DFT code", "energy_above_hull_meV_per_atom": 70, "magnetic_order": "none"}, "notes_on_the_results": {"notes": ["By Löwdin's projections in our DFT code, Ir's d orbitals hold 8.68 electrons, and dxy + dx²−y² − (dxz + dyz)/2 − dz² is +0.02, with z along the axis of Vzz. These counts move charge from anions to cations, so they compare only between sites with like neighbours, and to about 0.03 electron. A positive imbalance makes Vzz more positive, but uneven p orbitals, which aren't counted, often outweigh it.", "The gradient at Ir is less sure than the known error says.", "The gradient at Ni is less sure than the known error says. In our repeats of gradients over 0.3 × 10²¹ V/m² that passed our other checks, our DFT code's and VASP's sizes differed by over a quarter at 17 of 48 sites of Ni, against 4% of the sites of most other elements.", "At Ni, Zn1, Zn2 and Zn3, a coarser mesh of k-points may change the gradient by up to a quarter, or by 0.04 × 10²¹ V/m² where it is small.", "Where the asymmetry is near 1, Vzz's sign and axis say little."]}, "run_times": {"this_property": ["Our DFT code, r²SCAN single point with electric field gradients (11 atoms, 1,300 k-points): 93 s on 4 vCPUs (Intel Xeon).", "Our DFT code, r²SCAN single point with electric field gradients on a coarser k-mesh as a check (11 atoms, 588 k-points): 74 s on 4 vCPUs (Intel Xeon).", "Our DFT code, r²SCAN single point (11 atoms, 588 k-points): 62 s on 4 vCPUs (Intel Xeon).", "Together these used 15 vCPU-minutes."]}}